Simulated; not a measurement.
{"formula": "SrAuSi3", "space_group": "I4mm", "property": "relaxed structure and ground state", "method": {"name": "r²SCAN", "program": "dft", "spin_orbit_shift_from": {"band gap": "r²SCAN+SOC", "formation energy": "r²SCAN+SOC"}, "in_general": "The crystal is relaxed with density functional theory in a plane-wave PAW code, using r²SCAN, a meta-GGA functional, with spin. DFT starts from a learned potential's guess (PET-MAD or PET-OMat) where that lies near the starting structure, and from the starting structure too where the guess goes far. A few collinear magnetic orders are tried wherever a moment survives, and the relaxation keeps the starting symmetry unless such an order lowers it. All this is at 0 K, for perfectly ordered crystals, without zero-point energy, spin–orbit coupling, a Hubbard U or long-range dispersion forces."}, "values": {"volume_Å3_per_atom": 19.41, "density_g_per_cm3": 6.31, "formation_energy_eV_per_atom": -0.377, "cohesive_energy_eV_per_atom": 4.22, "band_gap_eV": 0.0, "formation_energy_with_spin_orbit_eV_per_atom": -0.398, "band_gap_with_spin_orbit_eV": 0.0, "magnetic_order": "none"}, "structure": {"cell": {"a": 4.42, "c": 9.936}, "sites": [["Sr", "2a", 0, 0, 0], ["Au", "2a", 0, 0, 0.3656], ["Si", "2a", 0, 0, 0.6195], ["Si", "4b", 0, 0.5, 0.2431]], "relaxed_in": "r²SCAN", "starting_structure": "a calculated one from the Materials Project", "before_relaxation": {"space_group": "I4mm", "cell": {"a": 4.428, "c": 9.91}, "sites": [["Sr", "2a", 0, 0, 0], ["Au", "2a", 0, 0, 0.3658], ["Si", "2a", 0, 0, 0.6205], ["Si", "4b", 0, 0.5, 0.2432]]}}, "notes_on_the_results": {"notes": ["Relaxed SrAuSi₃: space group I4mm, 5 atoms in the primitive cell, 19.41 Å³ per atom, 6.31 g/cm³", "Neighbours: Sr has 12 Si (4 at 3.27, 4 at 3.34 and 4 at 3.38 Å) and 4 Au at 3.40 Å [1 more Si at 3.78 Å]. Au has 5 Si at 2.52 Å and 4 Sr at 3.40 Å. Si1 has 1 Au at 2.52 Å, 4 Si at 2.53 Å and 4 Sr at 3.34 Å [1 more Sr at 3.78 Å]. Si2 has 2 Au at 2.52 Å, 2 Si at 2.53 Å and 4 Sr (2 at 3.27 and 2 at 3.38 Å) [4 more Si at 3.13 Å].", "Formation energy: −0.377 eV per atom, from fcc Sr (space group Fm-3m, ferromagnetic in r²SCAN, unlike the real metal; the moments lower it by about 8 meV per atom), fcc Au (space group Fm-3m) and Si (space group Fd-3m).", "Magnetism: no moments survive from a start with parallel spins.", "Band gap (r²SCAN): none, so it is a metal. The density of states at the Fermi level, averaged over about 0.1 eV, is 0.24 per eV per atom.", "In r²SCAN it is a metal with spin–orbit coupling and without it. The coupling lowers the density of states at the Fermi level by 0.01 per eV per atom, to 0.23.", "In r²SCAN the coupling lowers the formation energy by 0.021 eV per atom, to −0.398."]}, "run_times": {"this_calculation": ["r²SCAN single point, 4 runs (5 atoms): from 7 s (5×5×5 k-mesh, spin-polarised) to 9 s (400 k-points, spin-polarised, light settings) on 4 vCPUs (AMD EPYC), summing to 32 s.", "r²SCAN relaxation (5 atoms, 400 k-points, 4 steps): 11 s on 4 vCPUs (AMD EPYC).", "r²SCAN single point with band energies (5 atoms, 512 k-points, bands at 199 k-points): 14 s on 4 vCPUs (AMD EPYC).", "r²SCAN single point with density of states (5 atoms, 243 k-points, 1,944-point k-mesh for the density of states): 14 s on 4 vCPUs (AMD EPYC).", "r²SCAN+SOC single point with density of states (5 atoms, 243 k-points, 1,944-point k-mesh for the density of states): 13 s on 16 vCPUs (AMD EPYC).", "Together these used 8.2 vCPU-minutes."]}}